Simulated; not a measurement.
{"formula": "RhTaO4", "space_group": "Cmmm", "property": "orbital make-up of the electronic states", "method": {"name": "r²SCAN, with Löwdin's projections of the states", "program": "our DFT code", "known_error": "In our tests on 61 crystals, our DFT code and VASP agreed within 0.05 eV on a centre and 1 point on a share nine times in ten, but another choice of orbitals often changes a share by 10 to 60% of itself, and typically moves a centre by 0.1 eV, or by 0.3 for an early metal's d and 0.7 for a metal's p."}, "notes": ["Our DFT code projects the states on free atoms' orbitals, made orthogonal by Löwdin's method, and our own script averages over energy, so counts and shares are approximate.", "A shell's centre is the mean energy of the middle 80% of its filled states, over all its element's atoms, and its marks are the means around their 10% and 90% points. Its count includes its share of the bonds, so a formally empty shell has one too.", "What a shell has below the lowest energy that is counted, as in the 2s bands of N, O and F, is left out, so its count can be short.", "Energies are from the Fermi level, and states are counted down to −12 eV. A shell may have gaps between its marks, so its centre is a mean and needn't be a level. Weight in a distant band can pull a mark far out, and the centre too.", "Densities of states are of both spins, and are converged to about 5%, except beside narrow peaks and in dips. Those at the Fermi level are averaged over about 0.1 eV, so beside a steep edge they take in its tail.", "The rest of the states lies in shells that aren't named, such as most elements' outer s, or in no orbital, as between the atoms. Most metals' empty p shells aren't projected on, so their neighbours' counts and shares take in part of that weight.", "These states are calculated without spin–orbit coupling, which would split Ta 5d.", "The remaining notes are on the crystal's structure and ground state.", "The ground state's two gaps alone don't show whether spin–orbit coupling has inverted the bands."], "caution": "The crystal's structure or ground state is in some doubt; see the notes after the results.", "values": {"filled_shells": {"Rh 4d": {"electrons_per_atom": 7.2, "centre_eV": -2.81, "lower_mark_eV": -7.0, "upper_mark_eV": -0.8}, "Ta 5d": {"electrons_per_atom": 2.3, "centre_eV": -6.09, "lower_mark_eV": -7.8, "upper_mark_eV": -2.5}, "O 2p": {"electrons_per_atom": 4.9, "centre_eV": -5.03, "lower_mark_eV": -7.4, "upper_mark_eV": -2.4}}, "states_at_the_fermi_level_per_eV_per_atom": 0.038, "mean_states_per_eV_per_atom_in_ranges_from_the_fermi_level": {"−1.5 to 0 eV": 0.59, "−0.3 to 0 eV": 0.11, "0 to 0.3 eV": 0.038, "0 to 1.5 eV": 0.16}, "shares_at_the_fermi_level_percent": {"Rh 4d": 51, "O 2p": 36, "Ta 5d": 11, "the rest": 3}, "states_at_the_fermi_level_per_eV_per_atom_of_its_element": {"Rh 4d": 0.12, "Ta 5d": 0.024, "O 2p": 0.02}}, "structure": {"cell": {"a": 6.508, "b": 6.59, "c": 3.12}, "sites": [["Rh", "2a", 0, 0, 0], ["Ta", "2c", 0.5, 0, 0.5], ["O", "4h", 0.1983, 0, 0.5], ["O", "4i", 0, 0.309, 0]], "relaxed_in": "r²SCAN", "starting_structure": "a calculated one from the Materials Project"}, "ground_state": {"method": "r²SCAN", "program": "our DFT code", "energy_above_hull_meV_per_atom": 53, "magnetic_order": "none"}, "notes_on_the_results": {"notes": ["Within 1.5 eV of the Fermi level the density of states, per eV and atom and averaged over about 0.1 eV, is highest (1.47) at −1.35 eV. It stays above half of that from −1.53 to −1.07 eV, which reaches beyond those 1.5 eV. Within 1.5 eV of the Fermi level it is lowest (0.026) at +0.05 eV.", "The remaining notes are on the crystal's structure and ground state.", "The crystal lies 53 meV per atom above another structure of this formula, one from our own calculations in space group P-42_1m.", "The ground state's bands, in r²SCAN, touch or overlap only slightly, and that functional can close a real gap."]}, "run_times": {"this_property": ["Our DFT code, r²SCAN single point with density of states (6 atoms, 704 k-points, 4,116-point k-mesh for the density of states): 15 s on 16 vCPUs (Intel Xeon)."]}}